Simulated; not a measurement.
{"formula": "SrMgP2O7", "space_group": "P2_1/c", "property": "lattice thermal conductivity", "of": {"temperature_K": 300}, "method": {"name": "the phonons' Boltzmann equation with three-phonon, four-phonon and isotope scattering, and wave-like tunnelling between branches, on forces from r²SCAN", "program": "The DFT code, phono3py 4.13 and FourPhonon 1.3, with our own scripts for the force constants", "known_error": "In our test of r²SCAN near 300 K on 44 crystals that are bonded in three dimensions, it lay typically 13% above single crystals' measured values and 50% above polycrystals', and one in ten was off by a factor of 2."}, "notes": ["The conductivity is a mean over directions, for the perfect lattice as it is at 0 K, whether or not that survives to this temperature.", "The force constants were fitted to the forces in 70 randomly displaced supercells, with Born charges found by perturbation theory with r²SCAN.", "The strongest bonds set the cubic forces' share, which says little of a loosely held atom.", "The carriers' medians are weighted by the heat that each mode carries, and that of the free path needn't be the product of the other two. These medians follow whichever modes still carry the heat, so more scattering can raise them.", "Branches are counted from the lowest at each wavevector.", "The phonons' mesh has 105 wavevectors, and a listed mode's share of the heat is that of all its equivalent wavevectors together. The modes nearest Γ also stand for the longer waves that the mesh misses, so their shares, and those of the lowest frequencies, depend on the mesh.", "Tunnelling between branches is in the conductivity, and is left out of the shares of the heat and of the medians.", "An element's sites are numbered in the order in which the structure lists them.", "Wavevectors q are in the reciprocal axes of the conventional cell.", "The remaining notes are on the crystal's structure and ground state.", "The gap in r²SCAN is typically 20 to 30% too narrow, by our tests."], "structure": {"cell": {"a": 5.312, "b": 8.291, "c": 13.748, "beta": 112.15}, "sites": [["Sr", "4e", 0.0077, 0.1609, 0.2213], ["Mg", "4e", 0.2854, 0.6493, 0.6089], ["P", "4e", 0.3355, 0.2, 0.02], ["P", "4e", 0.4218, 0.0352, 0.6672], ["O", "4e", 0.1081, 0.1892, 0.9123], ["O", "4e", 0.203, 0.0635, 0.7109], ["O", "4e", 0.2748, 0.0966, 0.1007], ["O", "4e", 0.312, 0.6165, 0.7642], ["O", "4e", 0.3239, 0.1143, 0.5526], ["O", "4e", 0.3797, 0.668, 0.4773], ["O", "4e", 0.4734, 0.6409, 0.1534]], "relaxed_in": "r²SCAN", "starting_structure": "a measured one from the Crystallography Open Database"}, "values": {"conductivity_W_per_m_K": 2.2, "conductivity_by_axis_W_per_m_K": {"a": 2.5, "b": 2.4, "c": 2.1}, "principal_conductivities_W_per_m_K": [1.7, 2.4, 2.6], "isotopically_pure_conductivity_W_per_m_K": 2.2, "conductivity_in_100_nm_grains_W_per_m_K": 1.9, "conductivity_by_axis_within_one_100_nm_grain_W_per_m_K": {"a": 2.0, "b": 2.0, "c": 1.7}, "frequency_below_which_heat_is_carried_in_100_nm_grains_cm-1": {"50%": 66, "90%": 225}, "percent_of_heat_by_the_lowest_three_branches_in_100_nm_grains": 52, "lattice_thermal_diffusivity_mm2_per_s": 1.0, "isochoric_heat_capacity_MJ_per_m3_K": 2.13, "heat_carriers": {"median_free_path_nm": 17, "median_speed_km_per_s": 3.0, "median_lifetime_ps": 6.0, "percent_of_heat_capacity_that_carries_half_the_heat": 0.63}, "frequency_below_which_heat_is_carried_cm-1": {"50%": 62, "90%": 189}, "percent_of_heat_by_frequency_cm-1": {"0 to 50": 41, "50 to 100": 34, "100 to 150": 10, "150 to 200": 6, "200 to 250": 2, "250 to 300": 2, "300 to 350": 1, "over 350": 4}, "percent_of_heat_by_branch": {"1": 22, "2": 24, "3": 13, "4": 6, "5": 7, "6": 1, "7 to 132": 27}, "modes_that_carry_the_most_heat": [{"branch": 5, "at": "q = (1/7, 0, −1/3)", "equivalent_wavevectors": 2, "frequency_cm-1": 66, "speed_km_per_s": 5.7, "lifetime_ps": 8.7, "percent_of_heat": 4.5}, {"branch": 1, "at": "q = (0, 0, 1/3)", "equivalent_wavevectors": 2, "frequency_cm-1": 29, "speed_km_per_s": 3.3, "lifetime_ps": 20, "percent_of_heat": 3.4}, {"branch": 3, "at": "q = (0, 1/5, 0)", "equivalent_wavevectors": 2, "frequency_cm-1": 50, "speed_km_per_s": 5.0, "lifetime_ps": 9.9, "percent_of_heat": 3.3}, {"branch": 1, "at": "q = (0, 1/5, 0)", "equivalent_wavevectors": 2, "frequency_cm-1": 25, "speed_km_per_s": 3.0, "lifetime_ps": 25, "percent_of_heat": 3.1}, {"branch": 2, "at": "q = (0, 0, 1/3)", "equivalent_wavevectors": 2, "frequency_cm-1": 32, "speed_km_per_s": 3.6, "lifetime_ps": 14, "percent_of_heat": 2.8}, {"branch": 2, "at": "q = (1/7, 1/5, 0)", "equivalent_wavevectors": 4, "frequency_cm-1": 46, "speed_km_per_s": 3.5, "lifetime_ps": 9.4, "percent_of_heat": 2.8}, {"branch": 2, "at": "q = (0, 1/5, 0)", "equivalent_wavevectors": 2, "frequency_cm-1": 33, "speed_km_per_s": 4.0, "lifetime_ps": 13, "percent_of_heat": 2.8}, {"branch": 2, "at": "q = (1/7, 0, −1/3)", "equivalent_wavevectors": 2, "frequency_cm-1": 41, "speed_km_per_s": 3.9, "lifetime_ps": 11, "percent_of_heat": 2.7}], "heat_capacity_weighted_anharmonic_linewidth_percent_of_frequency": 2.0, "cubic_forces_at_classical_thermal_displacements_percent_of_harmonic": 14, "four_phonon_percent_of_heat_carrying_phonons_scattering": 13, "tunnelling_percent_of_conductivity": 20}, "ground_state": {"method": "r²SCAN", "program": "dft", "energy_above_hull_meV_per_atom": 0, "magnetic_order": "none"}, "notes_on_the_results": {"notes": ["The direction of the lowest principal value lies 22° from the normal to a and b.", "The conductivity would be 14% higher without four-phonon scattering, and 1% lower in the relaxation-time approximation.", "Our own correction for the longest sound waves, which phono3py's mesh samples poorly, gives 16% of the conductivity.", "The grains' walls are taken to scatter every phonon. The conductivity in grains includes 0.45 W/(m K) of tunnelling, which was calculated again with the walls' scattering added to the modes' widths. The values by axis within one grain include tunnelling.", "Tunnelling isn't calculated again for the mean values without four-phonon scattering and with one isotope of each element, but is held at 0.44 W/(m K).", "By the fitted force constants, the lowest optical mode at Γ is 64 cm⁻¹, moving the atoms mostly along b, with 63% of its kinetic energy on Sr, 23% on O and 11% on P; and the lowest mode of the waves that double the cell, at q = (0, 0, 1/2), is 43 cm⁻¹, moving the atoms mostly along b, with 39% of its kinetic energy on Sr, 35% on O and 19% on P (10% on P2). A mode can be low because its atoms are heavy, so these shares needn't show which atom is held most loosely.", "A separate calculation of its harmonic spectrum, by frozen waves, found no imaginary mode at its own wavevectors."]}, "run_times": {"this_property": ["Drawing of randomly displaced supercells: 4 s on 4 vCPUs (AMD EPYC).", "r²SCAN single point, 74 runs: from 10 s (132 atoms, 2 k-points) to 44 s (220 atoms, 3 k-points) on 16 vCPUs (AMD EPYC), summing to 27 min.", "r²SCAN DFPT permittivity and Born charges with their ground state (44 atoms, 24 k-points, further k-points of its own for the field's response): 41 s on 16 vCPUs (AMD EPYC).", "phono3py and FourPhonon, phonon Boltzmann transport with three-phonon scattering and randomly sampled four-phonon processes, after a fit of force constants to given forces (44 atoms, 105 three-phonon q-points): 20 min on 16 vCPUs (AMD EPYC).", "Together these used 13 vCPU-hours."]}}